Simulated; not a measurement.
{"formula": "Na2CuSbS3", "space_group": "P2_1/c", "property": "electric field gradients and quadrupole couplings", "method": {"name": "r²SCAN", "program": "dft", "known_error": "In our tests on 74 crystals, 83 quadrupole couplings of various elements lay typically 10% from the measured ones, and within 25% four times in five, though small ones can be far off."}, "notes": ["The gradients are for atoms at rest. Vzz is the tensor's principal value of largest size. A coupling is the size of eQVzz/h, for the isotope's tabulated quadrupole moment Q (Stone, IAEA, INDC(NDS)-0833, 2021). A site's number counts its element's sites in the structure's order.", "Spin–orbit coupling is left out, which can move the gradients at and beside Sb. In our tests it moved some heavy elements' by next to nothing, and Bi's in Bi₂Se₃ by over half.", "The remaining notes are on the crystal's structure and ground state.", "r²SCAN puts Cu's and Ag's filled d levels too high, so such a compound's gap is typically 0.6 to 1.1 eV too narrow, and can close."], "structure": {"cell": {"a": 5.852, "b": 16.945, "c": 7.035, "beta": 117.46}, "sites": [["Na", "4e", 0.0718, 0.1145, 0.1179], ["Na", "4e", 0.3446, 0.0392, 0.6926], ["Cu", "4e", 0.3934, 0.2154, 0.9064], ["Sb", "4e", 0.2442, 0.6731, 0.0184], ["S", "4e", 0.1591, 0.5557, 0.8048], ["S", "4e", 0.2078, 0.1979, 0.5476], ["S", "4e", 0.4169, 0.6125, 0.3719]], "relaxed_in": "r²SCAN", "starting_structure": "a calculated one from the Materials Project"}, "values": {"sites": {"Na1": {"Vzz_1e21_V_per_m2": 1.01, "asymmetry": 0.3, "isotope": "23Na", "quadrupole_coupling_size_MHz": 2.55, "highest_NQR_line_MHz": 1.29}, "Na2": {"Vzz_1e21_V_per_m2": 0.51, "asymmetry": 0.22, "isotope": "23Na", "quadrupole_coupling_size_MHz": 1.29, "highest_NQR_line_MHz": 0.649}, "Cu": {"Vzz_1e21_V_per_m2": 7.24, "asymmetry": 0.6, "Vzz_axis": "at 78° to its shortest bond (to S)", "isotope": "63Cu", "quadrupole_coupling_size_MHz": 38.5, "highest_NQR_line_MHz": 20.4}, "Sb": {"Vzz_1e21_V_per_m2": -25.3, "asymmetry": 0.17, "isotope": "121Sb", "quadrupole_coupling_size_MHz": 332, "highest_NQR_line_MHz": 99.1}, "S1": {"Vzz_1e21_V_per_m2": 15.7, "asymmetry": 0.03, "isotope": "33S", "quadrupole_coupling_size_MHz": 26.4, "highest_NQR_line_MHz": 13.2}, "S2": {"Vzz_1e21_V_per_m2": 11.6, "asymmetry": 0.62, "isotope": "33S", "quadrupole_coupling_size_MHz": 19.5, "highest_NQR_line_MHz": 10.3}, "S3": {"Vzz_1e21_V_per_m2": 12.3, "asymmetry": 0.31, "isotope": "33S", "quadrupole_coupling_size_MHz": 20.6, "highest_NQR_line_MHz": 10.5}}}, "ground_state": {"method": "r²SCAN", "program": "dft", "energy_above_hull_meV_per_atom": 0, "magnetic_order": "none"}, "notes_on_the_results": {"notes": ["By Löwdin's projections, Cu's d orbitals hold 9.79 electrons, and dxy + dx²−y² − (dxz + dyz)/2 − dz² is −0.01, with z along the axis of Vzz. These counts move charge from anions to cations, so they compare only between sites with like neighbours, and to about 0.03 electron. A positive imbalance makes Vzz more positive, but uneven p orbitals, which aren't counted, often outweigh it."]}, "run_times": {"this_property": ["r²SCAN single point with electric field gradients (28 atoms, 84 k-points): 24 s on 16 vCPUs (AMD EPYC).", "r²SCAN single point (28 atoms, 84 k-points): 39 s on 16 vCPUs (AMD EPYC).", "Together these used 17 vCPU-minutes."]}}